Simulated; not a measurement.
{"formula": "Rb3MnBr5", "space_group": "I4/mcm", "property": "refractive index and optical absorption", "method": {"name": "r²SCAN+U+rVV10 by independent particles, moved to HSE06's gap, without excitons, local fields, phonons or spin–orbit coupling", "program": "dft", "known_error": "We have no test on magnets, and in our tests on 54 other crystals with direct gaps over 1.2 eV, it missed the refractive index measured below the gap by 3% on average."}, "notes": ["In a magnet one shift for all transitions is crude, and those within an ion's own shell, which colour many such crystals, are missing.", "The onsets share the error of HSE06's gap. We have no test on such salts of divalent manganese, and in our tests on ten ionic halides without moments, to which it gave 4 to 6 eV, HSE06 was 1.1 to 2.6 eV narrower than the measured band gap.", "The remaining notes are on the crystal's structure and ground state.", "In our tests on five chlorides and bromides, the gap in r²SCAN with a U was up to 1.5 eV too narrow.", "r²SCAN+U+rVV10 can choose the wrong magnetic order, or give one to a crystal that really has none."], "caution": "The crystal's structure or ground state is in some doubt; see the notes after the results.", "values": {"refractive_index_at_long_wavelengths": 1.71, "electronic_permittivity": 2.93, "refractive_index_at_589_nm": 1.74, "refractive_index_at_589_nm_by_polarisation": {"across c": 1.74, "along c": 1.75}, "birefringence_at_long_wavelengths": 0.009, "birefringence_at_589_nm": 0.01, "abbe_number": 34, "onset_of_direct_absorption_at_1_per_μm_eV": 5.0, "onset_above_band_gap_eV": 0.14, "onset_of_direct_absorption_at_10_per_μm_eV": 5.16, "direct_absorption_at_589_nm_per_μm": 0, "efficiency_of_an_ideal_solar_cell_0.5_μm_thick_by_direct_absorption_percent": 0.0}, "structure": {"cell": {"a": 9.023, "c": 15.232}, "sites": [["Rb", "4a", 0, 0, 0.25], ["Rb", "8h", 0.1539, 0.6539, 0], ["Mn", "4b", 0, 0.5, 0.25], ["Br", "4c", 0, 0, 0], ["Br", "16l", 0.1541, 0.6541, 0.3504]], "relaxed_in": "r²SCAN+U+rVV10 (U = 1.7 eV on Mn)", "starting_structure": "a calculated one from the Materials Project"}, "ground_state": {"method": "r²SCAN+U+rVV10", "program": "dft", "energy_above_hull_meV_per_atom": 13, "magnetic_order": "antiferromagnetic", "kind_of_order_is_decided_in_this_method": false}, "notes_on_the_results": {"notes": ["Every transition is moved up by 0.63 eV, which makes the least direct gap 4.95 eV, as in HSE06. The band gap in HSE06 is 4.86 eV, and without phonons nothing is absorbed between the two.", "The transition across r²SCAN+U+rVV10's least direct gap, at Γ, is allowed: its Kane energy 2|p|²/m is 2.40 eV, as a mean over polarisations (3.6 across c and 0.00 along c). That is summed over the 2 transitions within about 0.03 eV of the lowest. Another strong transition lies only 0.08 eV higher, and isn't counted.", "The polarisations' onsets lie close together: their spread, from where one reaches 1 per μm to where all do, is 0.07 eV.", "Up to 12 eV, the mean ε₂, smoothed by 0.1 eV, has peaks of 0.76 at 5.3 eV, 1.9 at 6.5 eV, 5.1 at 8.3 eV and 4.0 at 9.7 eV.", "The remaining notes are on the crystal's structure and ground state.", "The magnetic order is undecided, since the lowest states are too close to rank with confidence.", "The gap depends on the order: in r²SCAN+U+rVV10 and on the same k-points, another state, with a net moment of 5.0 μB per formula unit, has a gap that is 0.15 eV narrower."]}, "run_times": {"this_property": ["HSE06 single point with band energies (18 atoms, 2×2×2 k-mesh, bands at 3 k-points, spin-polarised): 52 s on 16 vCPUs (Intel Xeon).", "r²SCAN+U+rVV10 single point with independent-particle optics (18 atoms, 75 k-points, 193 bands, k·p interpolation between the k-points, spin-polarised): 82 s on 16 vCPUs (Intel Xeon).", "r²SCAN+U+rVV10 single point with independent-particle optics (18 atoms, 75 k-points, 1 k-point for the optics, 60 empty bands, spin-polarised): 86 s on 16 vCPUs (Intel Xeon).", "Together these used 59 vCPU-minutes."]}}